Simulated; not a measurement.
{"formula": "Y2AuAl3", "space_group": "Cm", "property": "orbital make-up of the electronic states", "method": {"name": "r²SCAN, with Löwdin's projections of the states", "program": "our DFT code", "known_error": "In our tests on 61 crystals, our DFT code and VASP agreed within 0.05 eV on a centre and 1 point on a share nine times in ten, but another choice of orbitals often changes a share by 10 to 60% of itself, and typically moves a centre by 0.1 eV, or by 0.3 for an early metal's d and 0.7 for a metal's p."}, "notes": ["Our DFT code projects the states on free atoms' orbitals, made orthogonal by Löwdin's method, and our own script averages over energy, so counts and shares are approximate.", "A shell's centre is the mean energy of the middle 80% of its filled states, over all its element's atoms, and its marks are the means around their 10% and 90% points. Its count includes its share of the bonds, so a formally empty shell has one too.", "Energies are from the Fermi level, and states are counted down to −12 eV, or −17 for Y 4d and Al 3p. A shell may have gaps between its marks, so its centre is a mean and needn't be a level. Weight in a distant band can pull a mark far out, and the centre too.", "Densities of states are of both spins, and are converged to about 5%, except beside narrow peaks and in dips. Those at the Fermi level are averaged over about 0.1 eV, so beside a steep edge they take in its tail.", "The rest of the states lies in shells that aren't named, such as most elements' outer s, or in no orbital, as between the atoms. Most metals' empty p shells aren't projected on, so their neighbours' counts and shares take in part of that weight.", "The d shell of Y is wide enough to take in part of the neighbours' states, so its weight in the filled states and at the Fermi level can be too high.", "These states are calculated without spin–orbit coupling, which would split Au 5d."], "caution": "The crystal's structure or ground state is in some doubt; see the notes after the results.", "structure": {"cell": {"a": 10.507, "b": 4.499, "c": 7.217, "beta": 132.28}, "sites": [["Y", "2a", 0, 0, 0], ["Y", "2a", 0.0835, 0, 0.5855], ["Au", "2a", 0.3721, 0, 0.572], ["Al", "2a", 0.3755, 0, 0.1817], ["Al", "2a", 0.6951, 0, 0.9863], ["Al", "2a", 0.7063, 0, 0.3986]], "relaxed_in": "r²SCAN", "starting_structure": "a calculated one from the Alexandria database"}, "values": {"filled_shells": {"Y 4d": {"electrons_per_atom": 2.1, "centre_eV": -2.16, "lower_mark_eV": -6.0, "upper_mark_eV": -0.3}, "Au 5d": {"electrons_per_atom": 9.5, "centre_eV": -5.37, "lower_mark_eV": -6.1, "upper_mark_eV": -4.2}, "Al 3p": {"electrons_per_atom": 2.4, "centre_eV": -2.73, "lower_mark_eV": -6.3, "upper_mark_eV": -0.6}}, "states_at_the_fermi_level_per_eV_per_atom": 0.47, "mean_states_per_eV_per_atom_in_ranges_from_the_fermi_level": {"−1.5 to 0 eV": 0.54, "−0.3 to 0 eV": 0.48, "0 to 0.3 eV": 0.43, "0 to 1.5 eV": 0.47}, "shares_at_the_fermi_level_percent": {"Y 4d": 60, "Al 3p": 27, "Au 5d": 3, "the rest": 10}, "states_at_the_fermi_level_per_eV_per_atom_of_its_element": {"Y 4d": 0.83, "Au 5d": 0.084, "Al 3p": 0.25}}, "ground_state": {"method": "r²SCAN", "program": "our DFT code", "energy_above_hull_meV_per_atom": 32, "magnetic_order": "ferromagnetic"}, "notes_on_the_results": {"notes": ["Within 1.5 eV of the Fermi level the density of states, per eV and atom and averaged over about 0.1 eV, is highest (0.71) at the lower end of that range. Within 1.5 eV of the Fermi level it is lowest (0.40) at the upper end of that range.", "The remaining notes are on the crystal's structure and ground state.", "DFT often gives a metal weak moments that the real one lacks, so this one's may not be real.", "The moments vanish in a run with spin–orbit coupling, so the magnetic order that is given may exist only without it."]}, "run_times": {"this_property": ["Our DFT code, r²SCAN single point with density of states, 2 runs (6 atoms, 9×9×9 k-mesh, 17×17×17 k-mesh for the density of states, spin-polarised): 1.9 to 2.2 min each on 16 vCPUs (AMD EPYC)."]}}